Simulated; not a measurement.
{"formula": "Ca4MgAg", "space_group": "P4/mmm", "property": "optical response and colour of a metal", "method": {"name": "r²SCAN", "program": "dft", "known_error": "In our tests on 21 metals, its reflectance near 633 nm missed the measured one by 4 percentage points in the median, but by 19 to 28 in copper, TiN and AuAl₂, and in an earlier test by 38 in VN."}, "notes": ["The spectrum is that of independent particles, without local fields or spin–orbit coupling. The free electrons' damping isn't calculated, but taken as 0.1 eV. The transitions between bands are smeared by 0.1 eV, and their lifetimes, which would smooth peaks and dips, are left out.", "A reflectance is a flat surface's at normal incidence, and the colour is that of its mirror reflection in daylight. They and ε are means over polarisations. The film is free-standing and has that mean ε, and the sunlight is AM1.5G. The sphere is far smaller than the wavelength, and a value for a range is a mean over photon energy. The dip is the lowest clear local minimum from 390 to 750 nm, and its place is only rough.", "The lowest plasmon is taken as the first energy at which ε₁ rises through zero with an ε₂ under 2, or under 5 if that zero is sharp. The strongest peak of energy loss can lie far higher. Over 8 eV ε₁ often grazes zero, so the plasmon can be many eV wide, and another zero could have counted. Its energy hasn't been tested against measurement."], "values": {"unscreened_plasma_energy_of_free_electrons_eV": 4.53, "least_unscreened_plasma_energy_over_polarisations_eV": 4.3, "polarisation_of_plasmon_and_onset": "none, as they are those of the mean ε", "lowest_plasmon_eV": 9.64, "interband_onset_eV": null, "reflectance_percent": {"450 nm": 54, "550 nm": 68, "633 nm": 80, "650 nm": 81}, "permittivity_at_633_nm": {"ε1": -9.6, "ε2": 4.1}, "dip_in_reflectance": {"wavelength_nm": 460, "reflectance_percent": 54}, "interband_ε2": {"0.5 eV": 57, "0.75 eV": 22, "1 eV": 17, "1.25 eV": 15, "1.5 eV": 9.1, "2 eV": 3.5, "3 eV": 3.1, "5 eV": 2.8}, "plasmonic_quality_−ε1/ε2_at_633_nm": 2.3, "colour_CIELAB": {"L*": 86, "a*": 7, "b*": 13, "C*": 15}, "sunlight_absorbed_by_an_opaque_piece_percent": 26, "daylight_through_a_10_nm_film_percent": 62, "width_of_hyperbolic_range_eV": 0.0, "absorption_of_a_small_sphere_in_water_um2_per_um3": {"400 to 700 nm": 57, "700 to 1350 nm": 4.7}, "mean_interband_ε2_from_800_to_2500_nm": 20}, "structure": {"cell": {"a": 3.788, "c": 13.779}, "sites": [["Ca", "2g", 0, 0, 0.3713], ["Ca", "2h", 0.5, 0.5, 0.1555], ["Mg", "1a", 0, 0, 0], ["Ag", "1d", 0.5, 0.5, 0.5]], "relaxed_in": "r²SCAN", "starting_structure": "a calculated one from the Alexandria database"}, "ground_state": {"method": "r²SCAN", "program": "dft", "energy_above_hull_meV_per_atom": 38, "magnetic_order": "none"}, "notes_on_the_results": {"notes": ["The free electrons' plasma energy is 4.53 eV (4.6 across c and 4.3 along c). With the transitions between bands, the lowest plasmon lies at 9.64 eV, where the mean ε₁ rises through zero and ε₂, with the free electrons' part, is 0.23.", "Up to 8 eV, the mean ε₂ of the transitions between bands has local peaks of 4.2 at 2.6 eV and 3.0 at 5.8 eV. It is already over 1 at 0.3 eV, the lowest energy that is looked at, so no onset is given. A clear window, in which it stays under 1 just above the plasmon, is looked for only where the plasmon lies under 5 eV.", "At 633 nm, depending on the polarisation, it reflects 79% across c and 83% along c, a contrast of 4 points.", "Between 0.5 and 5 eV, a small sphere of it in water absorbs with its most prominent peak at 3.12 eV, where its cross-section for each volume is 125 μm² per μm³ and ε is −3.2 + 2.5i for the polarisation that absorbs most. The sphere's plasmon needs ε₁ near −3.5 and a small ε₂.", "From 4.47 eV to 4.99 eV, ε₁ is negative for one polarisation and positive for another, and that is the widest of several such stretches. But to count as hyperbolic it has to be larger in size than ε₂ in both, and no such range is 0.05 eV wide. Within that stretch it comes nearest at 4.56 eV, where ε is −0.25 + 2.4i across c and 0.28 + 2.6i along c.", "The remaining notes are on the crystal's structure and ground state.", "The crystal lies 38 meV per atom above another structure of this formula, one built by analogy with a form of Ca₄MgAu, in space group F-43m."]}, "run_times": {"this_property": ["r²SCAN single point with independent-particle optics (6 atoms, 288 k-points, 111 bands, k·p interpolation between the k-points): 82 s on 4 vCPUs (AMD EPYC)."]}}